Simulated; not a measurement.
{"formula": "YCoSb", "space_group": "Pnma", "property": "magnetic ground state among collinear orders", "method": {"name": "r²SCAN", "program": "dft", "known_error": "On metals of V to Ni other than oxides and halides in our tests, it told rightly whether a magnet has a net moment or is an antiferromagnet in 82 of 96, made strong magnets' net moments 14% too large on average, and gave moments to 13 of 22 that have no magnetic order. Its competing phases and elements may have used any of our builds. Put on one zero, their energies agreed within 0.13 meV per atom in nine of ten, but about one magnetic run in fifty ended in another state."}, "notes": ["The moments are spins alone, and a site's is that within a sphere whose radius is about 0.4 of its atom's shortest bond.", "The values with spin–orbit coupling rest on a further run, with no atom moved and the spins started along c. All the others leave it out.", "The polarisation is averaged over about 0.1 eV.", "Moments that are too large can reverse the polarisation's sign, as they do in iron.", "r²SCAN puts the magnetic metals Cr, Fe and Co too low in energy beside many of their compounds, so one that has been made can seem unstable, most of all where that element is among its competing phases.", "In our tests r²SCAN made most magnetic metals' net moments too large, a few by over half. A weak moment can be several times too large, and even a large one may not be real."], "caution": "Some of these results are doubtful; see the notes after them.", "values": {"magnetic_order": "ferromagnetic", "kind_of_order_is_decided_in_this_method": true, "net_moment_μB_per_formula_unit": 0.99, "magnetisation_T": 0.19, "site_moments_μB": {"Y": -0.12, "Co": 1.33, "Sb": 0.04}, "spin_polarisation_at_fermi_level_percent": 8, "with_spin_orbit": {"sizes_of_spin_moments_μB": {"Co": 1.32}, "net_spin_moment_μB_per_formula_unit": 0.99}, "without_it_on_the_same_k_points": {"sizes_of_spin_moments_μB": {"Co": 1.33}, "net_spin_moment_μB_per_formula_unit": 0.99}, "list_of_orders": [{"order": "parallel spins", "energy_meV_per_magnetic_atom": 0}, {"order": "spins opposed in none of the Co–Co pairs at 3.31 Å, half at 4.57 Å and half at 5.89 Å", "energy_meV_per_magnetic_atom": 30}, {"order": "spins opposed in none of the Co–Co pairs at 3.31 Å, all at 4.57 Å and all at 5.89 Å", "energy_meV_per_magnetic_atom": 40}, {"order": "spins opposed in 1/4 of the Co–Co pairs at 3.31 Å, 1/4 at 4.57 Å and half at 5.89 Å", "energy_meV_per_magnetic_atom": 62}, {"order": "spins opposed in all of the Co–Co pairs at 3.31 Å, half at 4.57 Å and half at 5.89 Å", "energy_meV_per_magnetic_atom": 111}]}, "structure": {"cell": {"a": 7.25, "b": 4.486, "c": 7.463}, "sites": [["Y", "4c", 0.0151, 0.25, 0.2046], ["Co", "4c", 0.3447, 0.25, 0.9392], ["Sb", "4c", 0.2126, 0.25, 0.6034]], "relaxed_in": "r²SCAN", "starting_structure": "a calculated one from the Alexandria database"}, "ground_state": {"method": "r²SCAN", "program": "dft", "energy_above_hull_meV_per_atom": 235}, "notes_on_the_results": {"notes": ["By their coarse meshes of k-points, the list's energies can be several meV off.", "This is the lowest state found from 14 collinear starts. The list's distances and energies, per Co, are from rougher runs with fewer k-points, on the structure relaxed from parallel spins. With the two compared states relaxed and with the full k-points, the best other state lies 30 meV per Co higher. The list leaves out further states, from +112 up."]}}